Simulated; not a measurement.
{"formula": "NiAuF5", "space_group": "C2/c", "property": "electric field gradients and quadrupole couplings", "method": {"name": "r²SCAN+U (U = 2.4 eV on Ni)", "program": "our DFT code", "known_error": "These runs use our DFT code's usual PAW data, as the ground state did."}, "notes": ["The gradients are for atoms at rest. Vzz is the tensor's principal value of largest size. A coupling is the size of eQVzz/h, for the isotope's tabulated quadrupole moment Q (Stone, IAEA, INDC(NDS)-0833, 2021). A site's number counts its element's sites in the structure's order.", "Spin–orbit coupling is left out, which can move the gradients at and beside Au. In our tests it moved some heavy elements' by next to nothing, and Bi's in Bi₂Se₃ by over half.", "The gradients are those of the magnetic state, whose order, uneven filling of the orbitals or slight distortion can give a site a gradient or an asymmetry that the structure's symmetry forbids. Where it makes a site's atoms differ, the largest is given. An NQR line leaves out the hyperfine field of that order, which would split it.", "The remaining notes are on the crystal's structure and ground state.", "In our tests on five chlorides and bromides, the gap in r²SCAN with a U was up to 1.5 eV too narrow. We have tested no fluoride, whose gap may be several eV too narrow.", "r²SCAN+U can choose the wrong magnetic order, or give one to a crystal that really has none."], "caution": "Some of these results are doubtful; see the notes after them.", "values": {"sites": {"Ni": {"Vzz_1e21_V_per_m2": -5.98, "asymmetry": 0.83, "isotope": "61Ni", "quadrupole_coupling_size_MHz": 23.4, "highest_NQR_line_MHz": 13.0}, "Au": {"Vzz_1e21_V_per_m2": -27.2, "asymmetry": 0.44, "Vzz_axis": "at 89° to its shortest bond (to F)", "isotope": "197Au", "quadrupole_coupling_size_MHz": 360, "highest_NQR_line_MHz": 186}, "F1": {"Vzz_1e21_V_per_m2": 11.1, "asymmetry": 0.11}, "F2": {"Vzz_1e21_V_per_m2": 24.1, "asymmetry": 0.33}, "F3": {"Vzz_1e21_V_per_m2": 21.8, "asymmetry": 0.28}}}, "structure": {"cell": {"a": 6.108, "b": 8.353, "c": 7.173, "beta": 96.43}, "sites": [["Ni", "4a", 0, 0, 0], ["Au", "4e", 0, 0.3702, 0.25], ["F", "4e", 0, 0.8987, 0.25], ["F", "8f", 0.1325, 0.1896, 0.3874], ["F", "8f", 0.1648, 0.4626, 0.9006]], "relaxed_in": "r²SCAN+U (U = 2.4 eV on Ni)", "starting_structure": "a calculated one from the Alexandria database"}, "ground_state": {"method": "r²SCAN+U", "program": "our DFT code", "energy_above_hull_meV_per_atom": 98, "magnetic_order": "antiferromagnetic"}, "notes_on_the_results": {"notes": ["By Löwdin's projections in our DFT code, Au's d orbitals hold 8.83 electrons, and dxy + dx²−y² − (dxz + dyz)/2 − dz² is −0.92, with z along the axis of Vzz. These counts move charge from anions to cations, so they compare only between sites with like neighbours, and to about 0.03 electron. A positive imbalance makes Vzz more positive, but uneven p orbitals, which aren't counted, often outweigh it.", "The gradient at Au is less sure than the known error says. Those of linear gold(I) were 11 to 38% too small, and those of square-planar gold(III) up to 1.9 mm/s off, most of all where the measured one is near zero.", "The gradient at Ni is less sure than the known error says. In our repeats of gradients over 0.3 × 10²¹ V/m² that passed our other checks, our DFT code's and VASP's sizes differed by over a quarter at 17 of 48 sites of Ni, against 4% of the sites of most other elements.", "Where the asymmetry is near 1, Vzz's sign and axis say little."]}, "run_times": {"this_property": ["Our DFT code, r²SCAN+U single point with electric field gradients (14 atoms, 216 k-points, spin-polarised): 1.8 min on 4 vCPUs (Intel Xeon).", "Our DFT code, r²SCAN+U single point (14 atoms, 216 k-points, spin-polarised): 53 s on 16 vCPUs (AMD EPYC).", "Together these used 21 vCPU-minutes."]}}